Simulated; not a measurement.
{"formula": "Ni2Si", "space_group": "Cmcm", "property": "optical response and colour of a metal", "method": {"name": "r²SCAN", "program": "dft", "known_error": "In our tests on 21 metals, its reflectance near 633 nm missed the measured one by 4 percentage points in the median, but by 19 to 28 in copper, TiN and AuAl₂, and in an earlier test by 38 in VN."}, "notes": ["The spectrum is that of independent particles, without local fields or spin–orbit coupling. The free electrons' damping isn't calculated, but taken as 0.1 eV. The transitions between bands are smeared by 0.1 eV, and their lifetimes, which would smooth peaks and dips, are left out.", "A reflectance is a flat surface's at normal incidence, and the colour is that of its mirror reflection in daylight. They and ε are means over polarisations. The film is free-standing and has that mean ε, and the sunlight is AM1.5G. The sphere is far smaller than the wavelength, and a value for a range is a mean over photon energy.", "The lowest plasmon is taken as the first energy at which ε₁ rises through zero with an ε₂ under 2, or under 5 if that zero is sharp. The strongest peak of energy loss can lie far higher. Over 8 eV ε₁ often grazes zero, so the plasmon can be many eV wide, and another zero could have counted. Its energy hasn't been tested against measurement."], "structure": {"cell": {"a": 3.327, "b": 10.678, "c": 3.587}, "sites": [["Ni", "4c", 0, 0.0744, 0.25], ["Ni", "4c", 0, 0.7544, 0.25], ["Si", "4c", 0, 0.4008, 0.25]], "relaxed_in": "r²SCAN", "starting_structure": "a calculated one from the Alexandria database"}, "values": {"unscreened_plasma_energy_of_free_electrons_eV": 4.38, "least_unscreened_plasma_energy_over_polarisations_eV": 3.59, "polarisation_of_plasmon_and_onset": "along a", "lowest_plasmon_eV": 19.84, "interband_onset_eV": null, "reflectance_percent": {"450 nm": 47, "550 nm": 55, "633 nm": 61, "650 nm": 61}, "permittivity_at_633_nm": {"ε1": -6.8, "ε2": 19}, "interband_ε2": {"0.5 eV": 70, "0.75 eV": 57, "1 eV": 35, "1.25 eV": 32, "1.5 eV": 25, "2 eV": 17, "3 eV": 8.8, "5 eV": 7.7}, "plasmonic_quality_−ε1/ε2_at_633_nm": 0.37, "colour_CIELAB": {"L*": 79, "a*": 2, "b*": 9, "C*": 9}, "sunlight_absorbed_by_an_opaque_piece_percent": 39, "daylight_through_a_10_nm_film_percent": 29, "width_of_hyperbolic_range_eV": 0.0, "absorption_of_a_small_sphere_in_water_um2_per_um3": {"400 to 700 nm": 21, "700 to 1350 nm": 4.7}, "mean_interband_ε2_from_800_to_2500_nm": 42}, "measured": ["Measured on Ni2Si (Pnma): plasma energy 2.4 eV (optical)."], "ground_state": {"method": "r²SCAN", "program": "dft", "energy_above_hull_meV_per_atom": 91, "magnetic_order": "none"}, "notes_on_the_results": {"notes": ["The free electrons' plasma energy is 4.38 eV (4.7 along a, 4.7 along b and 3.6 along c). The plasmon is given for light polarised along a, where the crystal conducts best. That polarisation's ε₁ first rises through zero at 3.91 eV, but with an ε₂ of 7.4 that is too damped to count as a plasmon. The lowest zero that is sharp, or has little loss, is the plasmon at 19.84 eV.", "Up to 8 eV, the mean ε₂ of the transitions between bands has a local peak of 12 at 5.7 eV. For light polarised along a, the ε₂ of the transitions between bands is already over 1 at 0.3 eV, the lowest energy that is looked at, so no onset is given. A clear window, in which it stays under 1 just above the plasmon, is looked for only where the plasmon lies under 5 eV.", "At 633 nm, depending on the polarisation, it reflects 62% along a, 62% along b and 59% along c, a contrast of 4 points by the unrounded values.", "The absorption of a small sphere of it in water has no strong, clear peak between 0.5 and 5 eV. The sphere's plasmon needs ε₁ near −3.5 and a small ε₂.", "From 2.75 eV to 3.91 eV, ε₁ is negative for one polarisation and positive for another, and that is the widest of several such stretches. But to count as hyperbolic it has to be larger in size than ε₂ in both, and no such range is 0.05 eV wide. Within that stretch it comes nearest at 3.11 eV, where ε is −3.1 + 9.8i along a, 2.3 + 7.6i along b and 1.2 + 8.0i along c.", "The remaining notes are on the crystal's structure and ground state.", "The crystal lies 91 meV per atom above another structure of this formula, a measured one (COD 2310985) in space group Pnma."]}, "run_times": {"this_property": ["r²SCAN single point with independent-particle optics (6 atoms, 900 k-points, 42 empty bands): 17 min on 4 vCPUs (AMD EPYC)."]}}